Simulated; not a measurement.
{"formula": "Tl3MgCl5", "space_group": "I4/mcm", "property": "Bader charges", "method": {"name": "r²SCAN+rVV10, with Bader's analysis of the density", "program": "our DFT code", "known_error": "In our tests on over 100 crystals, our DFT code's and VASP's mean charges of an element differed by 0.01 e in the median, and by about 0.3 e at most, in perchlorates, where our DFT code's match a calculation with all the electrons."}, "notes": ["Sites are numbered by element in the order of the structure's list, and are given only where an element's atoms differ by 0.05 e or more.", "A Bader charge is not an oxidation state: in a salt it's usually smaller, and in an alloy it also counts how the atoms share the space.", "Our own script averages the atoms' charges, and gives any maximum of the density on a bond between two like atoms of a non-metal or metalloid to those atoms.", "The values leave out spin–orbit coupling.", "The remaining notes are on the crystal's structure and ground state.", "Without spin–orbit coupling, the gap in r²SCAN+rVV10 of a halide of Tl or Pb is typically about 10% too narrow.", "With spin–orbit coupling a gap in r²SCAN+rVV10 is usually too narrow, so it needn't be nearer the real one than the gap without."], "structure": {"cell": {"a": 8.2, "c": 14.841}, "sites": [["Tl", "4a", 0, 0, 0.25], ["Tl", "8h", 0.1553, 0.6553, 0], ["Mg", "4b", 0, 0.5, 0.25], ["Cl", "4c", 0, 0, 0], ["Cl", "16l", 0.1585, 0.6585, 0.3461]], "relaxed_in": "r²SCAN+rVV10", "starting_structure": "a calculated one from the Alexandria database"}, "values": {"mean_charges_e": {"Tl": 0.76, "Mg": 1.71, "Cl": -0.8}, "charges_of_unlike_sites_e": {"Cl1": -0.72, "Cl2": -0.81}, "mean_basin_volumes_Å3": {"Tl": 29.4, "Mg": 5.9, "Cl": 31.1}}, "ground_state": {"method": "r²SCAN+rVV10", "program": "our DFT code", "energy_above_hull_meV_per_atom": 32, "magnetic_order": "none"}, "run_times": {"this_property": ["Our DFT code, r²SCAN+rVV10 single point with Bader charges (18 atoms, 75 k-points): 20 s on 4 vCPUs (AMD EPYC)."]}}